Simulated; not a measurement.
{"conductor": "Ru (hcp)", "boundary": "Σ7 (0001) twist boundary", "disorientation_deg": 21.8, "series": ["The resistance of grain boundaries in Ru (hcp): twist on (0001)", "The resistance of the Σ7 (0001) twist boundary in hcp conductors"], "method": "Landauer transmission at zero bias between two semi-infinite perfect crystals, from plane-wave PAW DFT in our DFT code, in r²SCAN, PBEsol and LAK (the meta-GGA of Lebeda, Aschebrock and Kümmel), all on one structure. The junction's potential comes from a slab of 161 atoms, with about 15 Å or more of each crystal, k-points that span 38 Å or more, a Gaussian smearing of 0.1 eV and no search for lower electronic states. The program then solved that slab again with Fermi–Dirac occupations at 300 K, on k-points that it chose for an error of 1% in the resistance (134 inequivalent ones in r²SCAN, where the table of runs counts the first run's). Each crystal's potential comes from a bulk run of its own. The plane waves fade out smoothly around 450 eV in r²SCAN, 360 eV in PBEsol and 570 eV in LAK. The conductance per area, G, is averaged over the electrons' energies at 300 K, with the atoms at rest, and is summed over 224 inequivalent k-points in r²SCAN, which the program refined. With G₁ and G₂ the perfect crystals' ballistic conductances, the specific resistance is 1/G − (1/G₁ + 1/G₂)/2, a formula that takes the arriving electrons' directions to be randomised. 1 fΩ m² is 10⁻¹⁵ Ω m².", "structure_found_by": "The clean boundary is flat, ordered and at 0 K. 5,149 trials on interatomic potentials, ranked by the learned potential PET-MAD, proposed its forms. r²SCAN relaxed the best in a periodic bicrystal, whose boundaries are about 13 Å apart, and this is the lowest that ended soundly, or the simplest that ties with it. It was then set between two perfect crystals at r²SCAN's lattice, which were held at the offset of that bicrystal's grains, and r²SCAN relaxed the 17 Å between them again, in a slab with about 7 Å or more of each.", "tests": "On 15 ordered grain boundaries in 11 conductors, 25 Å of each crystal in the slab changed the resistance by at most 0.5%. Relaxing a region about 10 Å thicker around each of those boundaries changed its resistance by at most 2%. As a second code, SIESTA with TBtrans repeated 200 of our smaller ordered boundaries in PBEsol, on the same structures and by the same formula. Of those, 95 had a guest, and 183 were drawn at random. It gave no result on 2 more. Our DFT code's whole resistance differed from SIESTA's by a median 1.3%, and by at most 20%.", "lab_check": "This method missed its lab check. As a share of what measured polycrystals show for each boundary crossed, which is itself uncertain by up to twofold, the median resistance of clean coincidence boundaries was about 90% in Al, 20% in Cu and 20% in Ni. Against less certain measurements it was about 50% in Au and 80% in Mo. Aluminium's coherent twin resisted 9 times as much as in its one measurement, in each of two programs. Earlier studies by this method missed too, as real boundaries in bulk metals resisted more than the calculated ones.", "results": {"r²SCAN": {"specific_resistance_fOhm_m2": 0.627, "conductance_per_fOhm_m2": 0.8195, "perfect_crystal's_ballistic_conductance_per_fOhm_m2": 1.69, "percent_of_channels_reflected": 51.4, "percent_that_must_reflect_for_want_of_a_channel_at_the_same_wavevector_of_this_cell": 4.0, "program's_estimate_of_the_k_sum's_error_in_the_conductance_percent": 0.6}, "PBEsol": {"specific_resistance_fOhm_m2": 0.626, "conductance_per_fOhm_m2": 0.8184, "perfect_crystal's_ballistic_conductance_per_fOhm_m2": 1.68, "percent_of_channels_reflected": 51.2, "percent_that_must_reflect_for_want_of_a_channel_at_the_same_wavevector_of_this_cell": 4.0, "program's_estimate_of_the_k_sum's_error_in_the_conductance_percent": 0.6}, "LAK": {"specific_resistance_fOhm_m2": 0.633, "conductance_per_fOhm_m2": 0.8171, "perfect_crystal's_ballistic_conductance_per_fOhm_m2": 1.69, "percent_of_channels_reflected": 51.8, "percent_that_must_reflect_for_want_of_a_channel_at_the_same_wavevector_of_this_cell": 3.0, "program's_estimate_of_the_k_sum's_error_in_the_conductance_percent": 0.7}}, "range_across_methods_as_percent_of_their_mean": 1.3, "resistivity_that_one_such_boundary_across_a_line_every_10_nm_would_add_uOhm_cm": {"r²SCAN": 6.27, "PBEsol": 6.26, "LAK": 6.33}, "copper_calculated_likewise": {"boundary": "Σ5 (210)[001] symmetric tilt boundary", "specific_resistance_fOhm_m2": {"r²SCAN": 0.142, "PBEsol": 0.14, "LAK": 0.146}, "this_boundary's_over_that": {"r²SCAN": 4.4, "PBEsol": 4.5, "LAK": 4.3}}, "the_boundary": {"about": "In r²SCAN, for the clean boundary in the periodic bicrystal. A bond joins atoms within 3.24 Å. An atom is disturbed if its neighbours lie, as a root mean square, over a tenth of the shortest bond from their places in either grain.", "lattice_constants_A": [2.704, 2.704, 4.262], "energy_J_m2": 1.159, "excess_volume_A3_per_A2": 0.14, "repeat's_area_A2": 44.3, "the_boundary's_plane_is": "no mirror or glide plane", "disturbed_atoms_per_nm2": 31.6, "net_bonds_missing_per_nm2": 6.8, "shortest_distances_A": {"bicrystal": {"Ru–Ru": 2.48}, "bulk": {"Ru–Ru": 2.64}}}, "its_electrons": {"method": "r²SCAN", "percent_reflected_at_0.15_eV_below_the_Fermi_level_at_it_and_0.15_eV_above": [51, 52, 50], "least_and_most_Bader_charge_e": {"between_the_crystals": {"Ru": [-0.04, 0.02]}, "in_the_lower_crystal": {"Ru": 0.0}}}, "structure": {"repeat_in_the_plane_A": [[6.1959, 3.5772, 0.0], [-6.1959, 3.5772, 0.0]], "lower_crystal": {"fills_the_heights_below_A": 4.33, "vectors_A": [[2.6554, -0.511, 0.0], [-0.8851, 2.5551, 0.0], [0.0, 0.0, 4.2623]], "atoms_A": [["Ru", 0.295, 1.533, 5.395], ["Ru", 1.475, 0.511, 7.526]]}, "atoms_between_A": [["Ru", 0.295, 1.534, 5.407], ["Ru", -0.591, 4.087, 5.396], ["Ru", 4.72, 3.066, 5.407], ["Ru", -2.361, 2.045, 5.396], ["Ru", -3.244, 4.599, 5.396], ["Ru", 2.065, 3.577, 5.392], ["Ru", 1.181, 6.132, 5.407], ["Ru", -0.302, 5.622, 7.542], ["Ru", -1.177, 1.028, 7.542], ["Ru", -4.717, 4.082, 7.542], ["Ru", 2.362, 5.11, 7.547], ["Ru", 0.589, 3.068, 7.547], ["Ru", 3.244, 2.553, 7.547], ["Ru", -2.065, 3.577, 7.555], ["Ru", 2.065, 3.577, 9.628], ["Ru", -3.235, 4.602, 9.669], ["Ru", -0.593, 4.078, 9.669], ["Ru", -2.368, 2.051, 9.669], ["Ru", 4.71, 3.084, 9.672], ["Ru", 1.17, 6.115, 9.672], ["Ru", 0.315, 1.533, 9.672], ["Ru", -0.37, 5.606, 11.743], ["Ru", -1.156, 1.094, 11.743], ["Ru", -4.67, 4.031, 11.743], ["Ru", 0.603, 3.053, 11.769], ["Ru", 2.342, 5.106, 11.769], ["Ru", 3.251, 2.573, 11.769], ["Ru", -2.065, 3.577, 11.832], ["Ru", 2.065, 3.577, 14.017], ["Ru", -2.342, 5.109, 14.079], ["Ru", -3.253, 2.572, 14.079], ["Ru", -0.601, 3.051, 14.079], ["Ru", 4.673, 4.031, 14.107], ["Ru", 0.369, 5.609, 14.107], ["Ru", 1.154, 1.092, 14.107], ["Ru", -0.314, 1.534, 16.18], ["Ru", -1.171, 6.115, 16.18], ["Ru", -4.71, 3.082, 16.18], ["Ru", 3.236, 4.603, 16.179], ["Ru", 0.591, 4.078, 16.179], ["Ru", 2.369, 2.05, 16.179], ["Ru", -2.065, 3.577, 16.222], ["Ru", 2.065, 3.577, 18.297], ["Ru", -3.244, 2.554, 18.309], ["Ru", -0.59, 3.068, 18.309], ["Ru", -2.362, 5.109, 18.309], ["Ru", 1.176, 1.029, 18.313], ["Ru", 0.303, 5.621, 18.313], ["Ru", 4.717, 4.081, 18.313], ["Ru", -0.295, 1.534, 20.442], ["Ru", -2.065, 3.577, 20.457], ["Ru", 2.361, 2.046, 20.451], ["Ru", 0.592, 4.087, 20.451], ["Ru", -1.181, 6.132, 20.442], ["Ru", 3.243, 4.598, 20.451], ["Ru", -4.72, 3.066, 20.442]], "upper_crystal": {"fills_the_heights_above_A": 21.514, "vectors_A": [[2.6554, 0.511, 0.0], [-1.7702, 2.0441, 0.0], [0.0, 0.0, 4.2623]], "atoms_A": [["Ru", -0.295, 1.533, 16.186], ["Ru", 1.18, 1.022, 18.317]]}}, "run_times": ["r²SCAN relaxation between two leads, in our DFT code (105 atoms): 12 s on one H200.", "r²SCAN transmission in our DFT code (161 atoms): 357 s on one H200.", "PBEsol transmission in our DFT code (161 atoms): 237 s on one H200.", "LAK transmission in our DFT code (161 atoms): 513 s on one H200."]}